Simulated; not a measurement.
{"formula": "Pd7ZnAs2", "space_group": "I4/mmm", "property": "optical response and colour of a metal", "method": {"name": "r²SCAN", "program": "dft", "known_error": "In our tests on 21 metals, its reflectance near 633 nm missed the measured one by 4 percentage points in the median, but by 19 to 28 in copper, TiN and AuAl₂, and in an earlier test by 38 in VN."}, "notes": ["The spectrum is that of independent particles, without local fields or spin–orbit coupling. The free electrons' damping isn't calculated, but taken as 0.1 eV. The transitions between bands are smeared by 0.1 eV, and their lifetimes, which would smooth peaks and dips, are left out.", "A reflectance is a flat surface's at normal incidence, and the colour is that of its mirror reflection in daylight. They and ε are means over polarisations. The film is free-standing and has that mean ε, and the sunlight is AM1.5G. The sphere is far smaller than the wavelength, and a value for a range is a mean over photon energy.", "The lowest plasmon is taken as the first energy at which ε₁ rises through zero with an ε₂ under 2, or under 5 if that zero is sharp."], "values": {"unscreened_plasma_energy_of_free_electrons_eV": 4.67, "least_unscreened_plasma_energy_over_polarisations_eV": 4.3, "polarisation_of_plasmon_and_onset": "along c", "lowest_plasmon_eV": null, "interband_onset_eV": null, "reflectance_percent": {"450 nm": 54, "550 nm": 53, "633 nm": 60, "650 nm": 61}, "permittivity_at_633_nm": {"ε1": -6.6, "ε2": 17}, "interband_ε2": {"0.5 eV": 70, "0.75 eV": 41, "1 eV": 26, "1.25 eV": 28, "1.5 eV": 29, "2 eV": 16, "3 eV": 12, "5 eV": 5.3}, "plasmonic_quality_−ε1/ε2_at_633_nm": 0.39, "colour_CIELAB": {"L*": 79, "a*": 3, "b*": 1, "C*": 4}, "sunlight_absorbed_by_an_opaque_piece_percent": 38, "daylight_through_a_10_nm_film_percent": 28, "width_of_hyperbolic_range_eV": 0.0, "absorption_of_a_small_sphere_in_water_um2_per_um3": {"400 to 700 nm": 18, "700 to 1350 nm": 4.9}, "mean_interband_ε2_from_800_to_2500_nm": 35}, "structure": {"cell": {"a": 3.986, "c": 19.913}, "sites": [["Pd", "2a", 0, 0, 0], ["Pd", "4d", 0, 0.5, 0.25], ["Pd", "8g", 0, 0.5, 0.0959], ["Zn", "2b", 0, 0, 0.5], ["As", "4e", 0, 0, 0.169]], "relaxed_in": "r²SCAN", "starting_structure": "a calculated one from the Alexandria database"}, "ground_state": {"method": "r²SCAN", "program": "dft", "energy_above_hull_meV_per_atom": 18, "magnetic_order": "none"}, "notes_on_the_results": {"notes": ["The free electrons' plasma energy is 4.67 eV (4.3 across c and 5.3 along c). The plasmon is given for light polarised along c, where the crystal conducts best. That polarisation's ε₁ first rises through zero at 6.65 eV, but with an ε₂ of 3.6 that is too damped to count as a plasmon. With such a loss a zero counts only if its width is under a fifth of its energy, and this one's width is 2.07 eV. That polarisation has no plasmon up to 24 eV.", "For light polarised along c, the ε₂ of the transitions between bands is already over 1 at 0.3 eV, the lowest energy that is looked at, so no onset is given.", "At 633 nm, depending on the polarisation, it reflects 58% across c and 63% along c, a contrast of 5 points.", "The absorption of a small sphere of it in water has no strong, clear peak between 0.5 and 5 eV, but rises to 82 μm² per μm³ by 5 eV. The sphere's plasmon needs ε₁ near −3.5 and a small ε₂.", "From 5.92 eV to 6.65 eV, ε₁ is negative for one polarisation and positive for another, and that is the widest of several such stretches. But to count as hyperbolic it has to be larger in size than ε₂ in both, and no such range is 0.05 eV wide. Within that stretch it comes nearest at 6.15 eV, where ε is 0.35 + 4.0i across c and −0.39 + 4.3i along c."]}, "run_times": {"this_property": ["r²SCAN single point with independent-particle optics (10 atoms, 512 k-points, 168 bands, k·p interpolation between the k-points): 2.8 min on 4 vCPUs (AMD EPYC)."]}}